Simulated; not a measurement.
{"formula": "Au8SnSb6", "space_group": "P-1", "property": "relaxed structure and formation energy", "method": {"name": "r²SCAN", "program": "dft", "known_error": "On compounds other than oxides and halides in our tests, it missed measured formation enthalpies by 0.06 eV per atom and volumes by 1.6% on average. Its competing phases and elements may have used any of our builds. Put on one zero, their energies agreed within 0.13 meV per atom in nine of ten, but about one magnetic run in fifty ended in another state."}, "notes": ["DFT took every step of the relaxation. No distortion of lower symmetry was looked for, except any that an order of spins or orbitals brings, so the crystal may be unstable against one.", "The values with spin–orbit coupling rest on a further run, with no atom moved. All the others leave it out.", "The hull is built from a list of measured and predicted phases of these elements, in the same method. Most of those were relaxed by a learned potential and then loosely by DFT, which in a few left the potential's cell as it was.", "In our tests the cohesive energies of 22 transition metals missed by 0.4 eV per atom on average, and a compound carries its elements' errors in proportion.", "The states at the Fermi level are averaged over about 0.1 eV.", "A label such as Au1 counts that element's sites, in the structure's order.", "The formation energy is relative to fcc Au, grey Sn and rhombohedral Sb.", "Our list of phases has no other structure of this formula, so none was compared.", "r²SCAN puts grey tin, the reference for Sn, about 0.1 eV per atom too far below white tin, the metal (against the real difference in Mehl et al., arXiv:2010.07168). So a metal's formation energy can be about 0.1 eV too high for each Sn atom, as our fit to measured intermetallics also finds, with a wide scatter. That changes its energy above the hull only where elemental Sn is a competing phase."], "caution": "Some of these results are doubtful; see the notes after them.", "structure": {"cell": {"a": 4.418, "b": 9.123, "c": 9.572, "alpha": 107.35, "beta": 94.8, "gamma": 93.99}, "sites": [["Au", "2i", 0.0929, 0.707, 0.6911], ["Au", "2i", 0.439, 0.9911, 0.7965], ["Au", "2i", 0.3866, 0.7714, 0.3325], ["Au", "2i", 0.4621, 0.2554, 0.0586], ["Sn", "1a", 0, 0, 0], ["Sb", "2i", 0.0463, 0.6631, 0.0665], ["Sb", "2i", 0.1993, 0.0906, 0.4285], ["Sb", "2i", 0.4244, 0.4781, 0.3432]], "relaxed_in": "r²SCAN", "before_relaxation": {"source": "a calculated one from the Alexandria database", "space_group": "P-1", "cell": {"a": 4.424, "b": 9.124, "c": 9.751, "alpha": 106.63, "beta": 95.87, "gamma": 91.65}, "sites": [["Au", "2i", 0.0195, 0.6934, 0.7322], ["Au", "2i", 0.4036, 0.9775, 0.7856], ["Au", "2i", 0.4088, 0.7816, 0.3381], ["Au", "2i", 0.4501, 0.2536, 0.055], ["Sn", "1a", 0, 0, 0], ["Sb", "2i", 0.0741, 0.6627, 0.0704], ["Sb", "2i", 0.1813, 0.0862, 0.418], ["Sb", "2i", 0.4972, 0.4886, 0.3471]]}}, "values": {"formation_energy_eV_per_atom": 0.025, "energy_above_hull_meV_per_atom": 78, "cohesive_energy_eV_per_atom": 3.04, "band_gap_eV": 0.0, "states_at_fermi_level_per_eV_per_atom": 0.31, "unenhanced_sommerfeld_coefficient_mJ_per_K2_per_mol_of_atoms": 0.73, "density_g_per_cm3": 11.03, "volume_Å3_per_atom": 24.34, "magnetic_order": "none", "formation_energy_with_spin_orbit_eV_per_atom": 0.028, "band_gap_with_spin_orbit_eV": 0.0, "states_at_fermi_level_with_spin_orbit_per_eV_per_atom": 0.31, "dimensions_of_bonding": 3, "is_polar": false, "nearest_neighbours_Å": {"Au–Sb": 2.68, "Au–Sn": 2.85}, "neighbours": {"Au1": "3 Sb (1 at 2.68, 1 at 2.78 and 1 at 2.79 Å), 2 Au at 2.78 and 2.89 Å and 1 Sn at 3.42 Å", "Au2": "2 Sb at 2.74 and 3.30 Å, 4 Au at 2.78 to 3.01 Å and 2 Sn at 2.85 and 3.00 Å", "Au3": "4 Sb at 2.71 to 2.98 Å and 1 Au at 2.89 Å", "Au4": "3 Sb (1 at 2.71, 1 at 2.73 and 1 at 2.90 Å), 2 Sn at 2.88 and 3.41 Å and 3 Au (1 at 2.89, 1 at 2.90 and 1 at 3.01 Å)", "Sn": "10 Au (6 at 2.85 to 3.00 and 4 at 3.41 to 3.42 Å) and 2 Sb at 3.34 Å", "Sb1": "3 Au (2 at 2.71 and 1 at 2.73 Å), 1 Sb at 2.85 Å and 1 Sn at 3.34 Å", "Sb2": "5 Au at 2.73 to 3.30 Å and 1 Sb at 3.01 Å", "Sb3": "4 Au at 2.68 to 2.90 Å and 1 Sb at 2.92 Å"}, "lowest_mixture_of_other_formulas": [{"formula": "AuSb2", "space_group": "Pa-3", "share_of_atoms": 0.6, "formation_energy_eV_per_atom": -0.059, "structure_is_from": "the Materials Project"}, {"formula": "Au", "share_of_atoms": 0.267}, {"formula": "AuSn", "space_group": "P6_3/mmc", "share_of_atoms": 0.133, "formation_energy_eV_per_atom": -0.13, "structure_is_from": "the Materials Project"}], "energy_above_that_mixture_meV_per_atom": 78, "lower_form_from_a_second_start": {"space_group": "P-1", "cell": {"a": 4.443, "b": 9.471, "c": 8.84, "alpha": 106.31, "beta": 90.46, "gamma": 95.02}, "sites": [["Au", "2i", 0.1808, 0.7025, 0.641], ["Au", "2i", 0.4725, 0.9902, 0.7819], ["Au", "2i", 0.4835, 0.7331, 0.2813], ["Au", "2i", 0.4988, 0.2401, 0.0564], ["Sn", "1a", 0, 0, 0], ["Sb", "2i", -0.0164, 0.655, 0.076], ["Sb", "2i", 0.1751, 0.1215, 0.4589], ["Sb", "2i", 0.3477, 0.4634, 0.3334]]}}, "notes_on_the_results": {"notes": ["The crystal's relaxation moved far from the starting structure.", "Started from a learned potential's guess instead, DFT relaxes the crystal into another form, with space group P-1 and 23.69 Å³ per atom, which is 5 meV per atom lower, and which the energy above the hull doesn't count.", "Neighbours in that form: Au1 has 5 Sb (3 at 2.71 to 2.77 and 2 at 3.15 to 3.43 Å) and 2 Au at 2.85 and 2.91 Å. Au2 has 2 Sb at 2.68 and 3.47 Å, 4 Au at 2.82 to 2.94 Å and 2 Sn at 2.85 and 3.00 Å. Au3 has 4 Sb at 2.70 to 2.89 Å and 2 Au at 2.82 and 3.07 Å. Au4 has 3 Sb (2 at 2.82 and 1 at 2.88 Å), 4 Au at 2.87 to 3.07 Å and 2 Sn at 2.97 and 3.26 Å. Sn has 8 Au at 2.85 to 3.26 Å and 2 Sb at 3.51 Å. Sb1 has 4 Au (1 at 2.77, 2 at 2.82 and 1 at 2.89 Å), 1 Sb at 2.88 Å and 1 Sn at 3.51 Å. Sb2 has 5 Au (3 at 2.68 to 2.71 and 2 at 3.43 to 3.47 Å) and 1 Sb at 2.93 Å. Sb3 has 5 Au at 2.74 to 3.15 Å and 1 Sb at 3.10 Å.", "The other values and the later notes are of the crystal, and not of that form.", "No lower state came from starting with parallel spins."]}, "run_times": {"relaxation_and_ground_state": ["The learned potential PET-MAD, first guess at the structure, which DFT may not use (15 atoms): 22 s on 4 vCPUs (Intel Xeon).", "r²SCAN single point, 9 runs (15 atoms): from 15 s (96 k-points, light settings) to 51 s (275 k-points) on 16 vCPUs (Intel Xeon), summing to 4.0 min.", "r²SCAN single point (15 atoms, 24 k-points, spin-polarised): 41 s on 4 vCPUs (Intel Xeon).", "r²SCAN relaxation, 5 runs (15 atoms): from 38 s (48 k-points, 8 steps) to 2.7 min (275 k-points, 6 steps) on 16 vCPUs (Intel Xeon), summing to 7.8 min.", "r²SCAN single point with band energies (15 atoms, 128 k-points, bands at 346 k-points): 75 s on 16 vCPUs (Intel Xeon).", "r²SCAN single point with density of states (15 atoms, 63 k-points, 504-point k-mesh for the density of states): 28 s on 16 vCPUs (Intel Xeon).", "r²SCAN+SOC single point with density of states (15 atoms, 63 k-points, 504-point k-mesh for the density of states): 3.6 min on 16 vCPUs (Intel Xeon).", "Together these used 4.6 vCPU-hours."]}}